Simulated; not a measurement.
{"material": "amorphous Ge₃₅S₃₅Te₃₀", "nominal_atomic_percent": {"Ge": 35.0, "S": 35.0, "Te": 30.0}, "how_its_cells_were_made": "A learned potential (a NEP) cooled 6 melts of about 100 atoms (starting temperature 1200 K) at 0.7 K/ps, under 0.3 GPa, and another, PET-MAD, annealed them. VASP, in r²SCAN+rVV10 without spin, then relaxed each glass's atoms and volume at 0 K. The melts were cooled under a load, which was chosen to bring six trial glasses near their measured densities. So fast a quench leaves more disorder than a real glass has, and the composition may really crystallise or unmix.", "cell": "Number 1 of 6. One cell's values scatter about the glass's.", "atoms_in_the_cell": {"Ge": 35, "S": 35, "Te": 30}, "structure": {"method": "A learned potential's quench, last relaxed in r²SCAN+rVV10 by our DFT code.", "cubic_cell_side_angstrom": 14.28, "positions_angstrom": {"Ge": [[11.16, 3.21, 9.22], [2.99, 2.05, 1.44], [2.84, 12.3, 13.2], [6.3, 5.03, 11.15], [13.61, 11.8, 7.55], [0.92, 7.87, 3.15], [11.27, 0.44, 3.95], [2.98, 2.06, 4.4], [8.79, 2.52, 11.99], [7.12, 7.06, 12.4], [8.63, 12.47, 2.85], [4.67, 10.4, 10.08], [5.73, 10.66, 13.23], [4.83, 7.6, 7.67], [1.48, 0.61, 12.93], [7.36, 7.14, 4.39], [9.24, 8.27, 11.63], [1.69, 9.14, 13.89], [13.94, 3.49, 5.38], [5.86, 6.35, 1.41], [3.48, 4.18, 9.04], [11.0, 10.24, 10.01], [1.62, 8.99, 6.3], [7.63, 9.96, 6.91], [12.31, 1.69, 5.95], [6.87, 2.58, 8.47], [5.98, 3.14, 0.13], [12.7, 5.48, 2.61], [8.8, 1.28, 1.09], [6.95, 9.62, 2.03], [11.31, 11.3, 4.4], [10.72, 4.99, 5.46], [12.87, 9.03, 12.81], [0.73, 1.47, 8.88], [0.73, 5.51, 14.1]], "S": [[7.88, 3.31, 1.27], [14.09, 3.83, 3.2], [6.4, 2.9, 12.15], [9.05, 10.48, 11.12], [6.36, 5.41, 3.38], [4.63, 4.91, 0.19], [7.42, 14.14, 2.07], [10.58, 5.15, 3.23], [7.68, 10.37, 0.03], [12.56, 1.46, 8.26], [1.62, 2.58, 14.02], [1.97, 7.19, 5.01], [7.75, 6.51, 0.2], [9.69, 13.2, 4.78], [1.84, 6.62, 1.57], [12.71, 10.72, 11.36], [8.98, 0.65, 13.24], [10.3, 2.87, 6.09], [8.55, 8.26, 2.86], [4.9, 1.26, 0.59], [13.81, 9.98, 0.28], [3.42, 3.67, 2.91], [6.8, 11.31, 3.51], [10.81, 1.54, 2.01], [12.76, 5.31, 0.43], [2.2, 10.61, 11.98], [7.4, 4.66, 9.25], [4.13, 5.42, 10.81], [1.19, 13.23, 0.13], [13.0, 7.56, 3.36], [5.94, 11.88, 11.42], [4.42, 11.75, 0.4], [1.69, 2.82, 6.11], [2.15, 0.58, 2.9], [3.32, 14.08, 11.93]], "Te": [[4.58, 8.54, 1.89], [8.91, 1.26, 9.62], [10.72, 7.85, 13.71], [0.47, 7.41, 12.0], [5.56, 8.9, 5.44], [2.75, 11.08, 5.17], [9.95, 9.42, 5.98], [1.37, 12.34, 8.92], [4.94, 0.65, 5.38], [7.07, 2.23, 5.81], [4.81, 8.31, 12.43], [8.5, 5.98, 6.4], [6.8, 8.61, 9.09], [0.05, 13.67, 5.74], [13.82, 0.51, 11.21], [10.53, 11.26, 1.72], [13.34, 9.36, 6.64], [10.77, 7.65, 9.6], [4.43, 12.19, 7.95], [7.27, 12.42, 7.52], [9.94, 4.8, 12.4], [0.96, 4.19, 9.51], [12.17, 2.91, 11.75], [4.46, 1.77, 9.16], [11.18, 12.34, 8.47], [13.3, 13.28, 3.21], [1.24, 10.45, 2.89], [4.54, 5.19, 6.85], [12.98, 5.5, 6.74], [2.54, 8.39, 8.65]]}}, "density": {"method": "The volume that VASP's r²SCAN+rVV10 gave after the learned potential's quench.", "known_error": "It was about 4% under the measured density in 32 chalcogenide glasses and films.", "g_per_cm3": 4.27}, "thermal_conductivity": {"method": "Calculated by the harmonic theory of Allen and Feldman, in r²SCAN+rVV10 without spin, by our plane-wave PAW DFT code. That relaxed the cell's atoms again at its volume, to 0.003 eV/Å, and found its force constants by perturbation theory, at 300 eV and Γ. They were interpolated to 4×4×4 wavevectors. The long-ranged forces of the Born charges are left out in this cell, and the levels there are smeared by 0.05 eV. A mode's diffusivity sums its couplings to the others by the heat flux, and we gave that sum's delta function a Gaussian's standard deviation of 0.45 meV, which is four spacings of the lower half of the modes. The modes have Bose–Einstein statistics, and the structure is frozen at every temperature. Anharmonicity, the long free paths of sound waves, any electrons' heat and a film's interfaces are left out.", "known_error": "It usually reads low, and it failed its check on changes. For about 35 chalcogenide glasses and films at room temperature, it gave a median of about 0.75 of the measured value, and 0.6 to 1.15 for eight in ten. Most bulk selenides read about 0.7, as did Ge₂Sb₂Te₅, the best-measured film, while one laboratory's films and two Te-rich glasses mostly read high. It followed the changes among bulk Ge–Ga–Se glasses, but among like tellurides it did worse than assuming none. Other temperatures are unchecked, and many such glasses soften or crystallise below 600 K.", "at_300_k_w_per_m_k": 0.158, "along_x_y_and_z_at_300_k_w_per_m_k": [0.159, 0.155, 0.161], "by_temperature_w_per_m_k": {"100 K": 0.14, "150 K": 0.15, "200 K": 0.154, "250 K": 0.157, "300 K": 0.158, "400 K": 0.16, "500 K": 0.16, "600 K": 0.161}, "notes_on_the_results": {"cautions": ["Its response to a field was very uneven, or off by over 10% by the program's estimate, so it was run again without the field."]}}, "run_times": ["r²SCAN+rVV10 relaxation, perturbation theory with a field and Allen–Feldman sums in our DFT code (100 atoms): 799 s on 16 vCPUs (AMD EPYC).", "r²SCAN+rVV10 relaxation, perturbation theory and Allen–Feldman sums in our DFT code (100 atoms): 669 s on 16 vCPUs (AMD EPYC)."]}